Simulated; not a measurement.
{"formula": "BaLaAuSeS2", "space_group": "Cmcm", "property": "point defect", "of": {"defect": "Se vacancy"}, "method": {"name": "r²SCAN+rVV10 supercell at one k-point, searched from several starting structures in PBEsol, corrected for its size, and set against HSE06's band edges", "program": "VASP 6.6.1, with our DFT code for the band edges and the permittivity, and pydefect 0.10.1 for the correction", "known_error": "Seven anion vacancies' levels were 0.6 eV from measured ones on average; formation energies were 0.5 eV off for Schottky and Frenkel pairs, nearly all in halides, and a like calculation of neutral oxygen vacancies was 0.8 eV off."}, "notes": ["Charges from +2 to −2 were calculated, in a supercell of 60 atoms whose images lie 10.9 Å apart. There, at one mean-value k-point, away from Γ, VASP relaxed eleven defect structures with PBEsol, and then, with r²SCAN+rVV10, the best at each charge that the defect held. A relaxation stops, often at its first step in the second functional, once it is predicted to gain under 4 meV more in the first or 8 meV in the second, and that gain is counted. One that runs out of steps may have up to 50 meV left. The size correction (after Kumagai and Oba) uses a static permittivity of 12.2 to 19.1 by axis.", "The remaining notes are on the crystal's structure and ground state.", "The gap in r²SCAN+rVV10 is typically 20 to 30% too narrow, by our tests."], "caution": "Some of these results are doubtful; see the notes after them.", "structure": {"cell": {"a": 4.231, "b": 13.939, "c": 10.941}, "sites": [["Ba", "4c", 0, 0.2414, 0.25], ["La", "4a", 0, 0, 0], ["Au", "4c", 0, 0.5334, 0.25], ["Se", "4c", 0, 0.9139, 0.25], ["S", "8f", 0, 0.3636, 0.5637]], "relaxed_in": "r²SCAN+rVV10", "starting_structure": "a calculated one from the Open Quantum Materials Database"}, "values": {"host_band_gap_eV": 2.43, "stable_charges": [2, 0, -2], "further_charges_may_be_stable": true, "transition_levels": [{"charges": "+2/0", "above_valence_band_eV": 0.52, "below_conduction_band_eV": 1.91}, {"charges": "0/-2", "above_valence_band_eV": 2.09, "below_conduction_band_eV": 0.34}], "formation_energy_with_fermi_level_at_valence_band_top_eV": {"+2": 1.07, "+1": 1.88, "0": 2.11, "-1": 4.23, "-2": 6.29}, "formation_energy_with_fermi_level_in_mid_gap_eV": 2.11, "growth_for_these_energies": {"favours_the_defect": "most", "chemical_potentials_from_elements_at_0_K_eV": {"Se": -0.22}, "in_equilibrium_with": ["the phases into which the crystal would decompose, in its place", "solid BaSe from the Materials Project", "solid LaS₂ from the Materials Project", "solid BaLa₂S₄ from the Materials Project"]}, "opposite_growth": {"chemical_potentials_from_elements_at_0_K_eV": {"Se": -0.22}, "in_equilibrium_with": ["the phases into which the crystal would decompose, in its place", "elemental Au", "solid BaSe from the Materials Project", "solid LaS₂ from the Materials Project", "solid BaAu₂S₂", "solid LaSeS from the Materials Project"], "adds_to_formation_energy_eV": 0.01}, "capture_of_a_carrier": {"charge_before": 2, "captures": "electron", "zero_phonon_line_eV": 1.63, "relaxation_energy_eV": 0.5, "mean_phonon_energy_meV": 15, "huang_rhys_factor": 34.5, "classical_barrier_to_nonradiative_capture_eV": 0.63, "emission_peak_if_radiative_eV": 1.13, "emission_width_at_300_K_eV": 0.38}}, "ground_state": {"method": "r²SCAN+rVV10", "program": "our DFT code", "energy_above_hull_meV_per_atom": 44, "magnetic_order": "none"}, "notes_on_the_results": {"notes": ["Aligned by the mean electrostatic potential, HSE06's valence-band top lies 0.32 eV below r²SCAN+rVV10's, and its conduction-band bottom 0.15 eV above r²SCAN+rVV10's, whose gap is 1.95 eV with the supercell's settings. These values leave out spin–orbit coupling, which narrows the ground state's gap by 0.02 eV. Unless it is said below, a deep level stays put while those edges move, so its depth changes by that edge's shift.", "The level (+2/0) takes more than one electron at once (negative U), and there the charge +1 lies 0.29 eV higher. The level (0/−2) takes more than one electron at once, but there the charge −1 lies 0.03 eV higher, so near that a negative U isn't shown.", "At a charge of +2, its 2 nearest Au (at first 2.69 Å away) move about 0.2 Å outwards, its 2 nearest La (at first 2.99 Å away) move about 0.1 Å outwards, and its 2 nearest Ba (at first 3.20 Å away) move about 0.1 Å outwards. At a charge of 0, its 2 nearest Au (at first 2.69 Å away) move about 0.85 Å inwards, its 2 nearest La (at first 2.99 Å away) move about 0.05 Å outwards, and its 2 nearest Ba (at first 3.20 Å away) move about 0.05 Å inwards. At a charge of −2, its 2 nearest Au (at first 2.69 Å away) move about 0.75 Å inwards, its 2 nearest La (at first 2.99 Å away) move about 0.15 Å inwards, and its 2 nearest Ba (at first 3.20 Å away) move about 0.15 Å inwards.", "These energies put the crystal 44 meV per atom above its competing phases of other formulas, so it is taken as level with them, which narrows the chemical potentials' range or fixes them.", "At a charge of +2 the defect can capture an electron from the conduction-band bottom, which frees 1.63 eV. The atoms then move, by 9.4 amu^½ Å in mass-weighted distance, and give 0.50 eV to phonons, so the emission peaks at 1.13 eV. Of that relaxation, 0.17 eV is the correction for the cell's size, mostly for the ions' polarisation beyond it. The motion and its forces are only those within the cell. By the forces that set off that motion, the phonons' mean energy is 15 meV, and so the Huang–Rhys factor is 35. That makes the band 0.20 eV wide at half its height in the cold, and 0.38 eV at 300 K. The two states' parabolas cross 0.63 eV up, which is the classical barrier to capture without light. Any error in HSE06's gap passes into these energies. This capture is at the level (+2/+1), 0.80 eV above the valence-band top and 1.63 eV below the conduction-band bottom. That isn't among the levels above, since the state at a charge of +1 misses being stable by 0.29 eV where it comes nearest. In that state, with one unpaired electron and 47% of the atoms' spin on one Au and two S, its 2 nearest Au (at first 2.69 Å away) move by up to 0.2 Å outwards and 0.4 Å inwards, its 2 nearest La (at first 2.99 Å away) move by under 0.05 Å on average, and its 2 nearest Ba (at first 3.20 Å away) move by under 0.05 Å on average. Stiff modes rule the phonons' mean energy, so the Huang–Rhys factor is a lower bound. In our tests in GaN, this method's emission peaks were 0.15 to 0.9 eV too low.", "Much of the conduction-band bottom lies on La, whose 4f levels r²SCAN+rVV10 misplaces, so the defect's levels are less sure than usual.", "HSE06 often makes so wide a gap too narrow, by a few tenths of an eV or, in the widest, by over 2 eV, so levels may lie further from one edge or both than is given, and one just inside the true gap may be missed. The edges' error also passes into the formation energies of charged states, and of those with a shallow or localised carrier."]}, "run_times": {"this_property": ["Our DFT code, r²SCAN single point, 2 runs (12 atoms): 14 s (48 k-points) and 22 s (144 k-points) on 4 vCPUs (AMD EPYC).", "Our DFT code, r²SCAN single point with band energies (12 atoms, 48 k-points, bands at 52 k-points): 9 s on 16 vCPUs (AMD EPYC).", "Our DFT code, r²SCAN single point with band energies, 2 runs (12 atoms, 48 k-points, bands at 8 k-points): 10 to 19 s each on 4 vCPUs (AMD EPYC).", "Our DFT code, HSE06 single point with band energies (12 atoms, 48 k-points, bands at 2 k-points): 3.4 min on 16 vCPUs (AMD EPYC).", "Our DFT code, r²SCAN single point with band energies (12 atoms, 81 k-points, bands at 4 k-points): 12 s on 4 vCPUs (AMD EPYC).", "Our DFT code, r²SCAN DFPT Γ-point phonons, permittivity and Born charges with their ground state (12 atoms, 81 k-points, further k-points of its own for the field's response): 57 s on 16 vCPUs (AMD EPYC).", "pydefect, finite-size charge corrections, 15 runs: 2 to 4 s each on 4 vCPUs (Intel Xeon), summing to 34 s.", "Its runs, timed or not, include those on the perfect crystal, and any on an element, but not those behind its hull of competing phases."]}}